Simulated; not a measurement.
{"formula": "Mg4RhAg3", "space_group": "P4/mmm", "property": "orbital make-up of the electronic states", "method": {"name": "r²SCAN, with Löwdin's projections of the states", "program": "our DFT code", "known_error": "In our tests on 61 crystals, our DFT code and VASP agreed within 0.05 eV on a centre and 1 point on a share nine times in ten, but another choice of orbitals often changes a share by 10 to 60% of itself, and typically moves a centre by 0.1 eV, or by 0.3 for an early metal's d and 0.7 for a metal's p."}, "notes": ["Our DFT code projects the states on free atoms' orbitals, made orthogonal by Löwdin's method, and our own script averages over energy, so counts and shares are approximate.", "A shell's centre is the mean energy of the middle 80% of its filled states, over all its element's atoms, and its marks are the means around their 10% and 90% points. Its count includes its share of the bonds, so a formally empty shell has one too.", "Energies are from the Fermi level, and states are counted down to −12 eV. A shell may have gaps between its marks, so its centre is a mean and needn't be a level. Weight in a distant band can pull a mark far out, and the centre too.", "Densities of states are of both spins, and are converged to about 5%, except beside narrow peaks and in dips. Those at the Fermi level are averaged over about 0.1 eV, so beside a steep edge they take in its tail."], "caution": "Some of these results are doubtful; see the notes after them.", "structure": {"cell": {"a": 3.218, "c": 13.234}, "sites": [["Mg", "2g", 0, 0, 0.1084], ["Mg", "2g", 0, 0, 0.3701], ["Rh", "1c", 0.5, 0.5, 0], ["Ag", "1d", 0.5, 0.5, 0.5], ["Ag", "2h", 0.5, 0.5, 0.2389]], "relaxed_in": "r²SCAN", "starting_structure": "a calculated one from the Alexandria database"}, "values": {"filled_shells": {"Rh 4d": {"electrons_per_atom": 8.9, "centre_eV": -2.02, "lower_mark_eV": -3.4, "upper_mark_eV": -1.1}, "Ag 4d": {"electrons_per_atom": 9.9, "centre_eV": -5.37, "lower_mark_eV": -6.0, "upper_mark_eV": -4.6}}, "states_at_the_fermi_level_per_eV_per_atom": 0.28, "mean_states_per_eV_per_atom_in_ranges_from_the_fermi_level": {"−1.5 to 0 eV": 0.48, "−0.3 to 0 eV": 0.29, "0 to 0.3 eV": 0.27, "0 to 1.5 eV": 0.28}, "shares_at_the_fermi_level_percent": {"Rh 4d": 14, "Ag 4d": 3, "the rest": 82}, "states_at_the_fermi_level_per_eV_per_atom_of_its_element": {"Rh 4d": 0.31, "Ag 4d": 0.025}}, "ground_state": {"method": "r²SCAN", "program": "our DFT code", "energy_above_hull_meV_per_atom": 1, "magnetic_order": "none"}, "notes_on_the_results": {"notes": ["Within 1.5 eV of the Fermi level the density of states, per eV and atom and averaged over about 0.1 eV, is highest (0.88) at the lower end of that range. Within 1.5 eV of the Fermi level it is lowest (0.24) at the upper end of that range.", "The rest of the states lies in shells that aren't named, such as most elements' outer s, or in no orbital, as between the atoms. At the Fermi level it is so large that the named shells are a poor description. Most metals' empty p shells aren't projected on, so their neighbours' counts and shares take in part of that weight."]}, "run_times": {"this_property": ["Our DFT code, r²SCAN single point with density of states (8 atoms, 363 k-points, 2,000-point k-mesh for the density of states): 31 s on 4 vCPUs (AMD EPYC)."]}}